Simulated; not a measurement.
{"formula": "NaClO4", "space_group": "Cmcm", "property": "Seebeck coefficient against doping and temperature", "of": {"carriers": "electrons"}, "method": {"name": "Boltzmann equation at a constant relaxation time, on HSE06's bands with spin–orbit coupling, as our own script fitted them to its levels and r²SCAN's", "program": "The DFT code and BoltzTraP2 26.3.1", "known_error": "In our only tests with gaps over 1 eV in r²SCAN, on three oxides and TiCoSb, whose gaps reach 2.2 eV, it fell short of all 14 measured coefficients, typically by a third."}, "notes": ["BoltzTraP2 interpolated the bands from 136 k-points that symmetry leaves distinct, and misses further points near the edges by about 1 meV.", "Each mass is that of one parabolic band with as many electrons and the same conductivity or Seebeck coefficient.", "The values without an axis are for grains of all orientations side by side.", "While one sign of carrier conducts, the coefficient depends on how the relaxation time changes with energy, and not on its length. The second set of values has scattering in proportion to the density of states, which in doped crystals missed measurements by more, nearly always falling short, and sometimes had the wrong sign.", "The highest power factor is sought among the dopings of 10¹⁷ to 10²¹ per cm³ that give the coefficient the carriers' own sign, and leave the Fermi level within 0.5 eV of the gap.", "Doping only moves the Fermi level in the static crystal's bands, which is crude at 10²¹ per cm³. Phonon drag and polarons are left out, and whether the crystal can be so doped or so heated isn't calculated.", "The remaining notes are on the crystal's structure and ground state.", "The gap in r²SCAN is typically 20 to 30% too narrow, by our tests."], "caution": "Some of these results are doubtful; see the notes after them.", "structure": {"cell": {"a": 7.051, "b": 6.375, "c": 7.044}, "sites": [["Na", "4c", 0, 0.1571, 0.25], ["Cl", "4c", 0, 0.6605, 0.25], ["O", "8f", 0, 0.2057, 0.5842], ["O", "8g", 0.1664, 0.5274, 0.25]], "relaxed_in": "r²SCAN", "starting_structure": "a measured one from the Crystallography Open Database"}, "values": {"net_doping_per_cm3": [1e+18, 1e+19, 1e+20, 1e+21], "seebeck_coefficient_microvolt_per_K": {"300 K": [-422, -230, -78, null], "600 K": [-513, -316, -138, null], "900 K": [-566, -369, -182, null]}, "seebeck_coefficient_with_scattering_by_density_of_states_microvolt_per_K": {"300 K": [-373, -186, -52, null], "600 K": [-464, -270, -100, null], "900 K": [-516, -320, -138, null]}, "seebeck_coefficient_by_axis_microvolt_per_K": {"a": {"300 K": [-422, -230, -78, null], "600 K": [-512, -316, -138, null], "900 K": [-566, -368, -181, null]}, "b": {"300 K": [-422, -230, -78, null], "600 K": [-512, -316, -138, null], "900 K": [-565, -368, -181, null]}, "c": {"300 K": [-423, -230, -78, null], "600 K": [-513, -317, -138, null], "900 K": [-567, -370, -183, null]}}, "conductivity_over_relaxation_time_1e18_per_ohm_m_s": {"300 K": [0.048, 0.48, 4.7, null], "600 K": [0.047, 0.47, 4.6, null], "900 K": [0.046, 0.46, 4.5, null]}, "conductivity_over_relaxation_time_by_axis_1e18_per_ohm_m_s": {"a": {"300 K": [0.047, 0.47, 4.6, null], "600 K": [0.046, 0.46, 4.5, null], "900 K": [0.045, 0.45, 4.4, null]}, "b": {"300 K": [0.049, 0.49, 4.7, null], "600 K": [0.048, 0.48, 4.7, null], "900 K": [0.046, 0.46, 4.5, null]}, "c": {"300 K": [0.048, 0.48, 4.7, null], "600 K": [0.047, 0.47, 4.6, null], "900 K": [0.046, 0.46, 4.5, null]}}, "fermi_level_above_the_conduction_band_bottom_eV": {"300 K": [-0.06, 0.01, 0.13, null], "600 K": [-0.18, -0.05, 0.11, null], "900 K": [-0.32, -0.13, 0.08, null]}, "conductivity_mass_in_electron_masses": {"300 K": [0.58, 0.59, 0.6, null], "600 K": [0.6, 0.6, 0.61, null], "900 K": [0.62, 0.62, 0.63, null]}, "seebeck_mass_in_electron_masses": {"300 K": [0.58, 0.58, 0.58, null], "600 K": [0.58, 0.58, 0.58, null], "900 K": [0.58, 0.58, 0.59, null]}, "highest_power_factor_over_relaxation_time_1e10_W_per_m_K2_s": {"300 K": 3.2, "600 K": 8.7, "900 K": 16}, "doping_at_that_power_factor_per_cm3": {"300 K": 4e+19, "600 K": 1e+20, "900 K": 2e+20}, "seebeck_coefficient_at_that_power_factor_microvolt_per_K": {"300 K": -129, "600 K": -136, "900 K": -136}, "gap_of_these_bands_eV": 7.88}, "ground_state": {"method": "r²SCAN", "program": "dft", "energy_above_hull_meV_per_atom": 66, "magnetic_order": "none"}, "notes_on_the_results": {"notes": ["The bands are r²SCAN's, corrected by a fit to HSE06's own levels at 52 k-points. Near the edges the fit misses a point that is left out of it by about 1 meV, on average.", "The bands have a gap of 7.88 eV, against a gap of 6.63 eV in r²SCAN with spin–orbit coupling.", "Within 0.3 eV of their bottom, the conduction bands have minima at Γ (one valley).", "A null Seebeck coefficient at one doping is where the Fermi level would lie over 0.5 eV beyond the gap, which wasn't calculated."]}, "run_times": {"this_property": ["r²SCAN+SOC single point with band energies, 6 runs (12 atoms, 72 k-points): from 4 s (bands at 17 k-points) to 14 s (bands at 55 k-points) on 16 vCPUs, summing to 57 s.", "Gaussian-process model of a hybrid's correction to the bands, 3 runs: 1 to 2 s each on 4 vCPUs (AMD EPYC), summing to 5 s.", "HSE06+SOC single point with band energies, 2 runs (12 atoms, 32 k-points, light settings): 49 s (bands at 18 k-points) and 86 s (bands at 22 k-points) on 16 vCPUs (Intel Xeon).", "BoltzTraP2, band interpolation and Boltzmann transport (12 atoms, 8 bands, 136 irreducible k-points): 6 s on 4 vCPUs (AMD EPYC).", "BoltzTraP2, band interpolation and search for valleys (12 atoms, 8 bands, 136 irreducible k-points): 4 s on 4 vCPUs (AMD EPYC).", "Together these used 52 vCPU-minutes."]}}